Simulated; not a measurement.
{"formula": "C18H12F4", "space_group": "P-1", "property": "refractive index and optical absorption", "method": {"name": "r²SCAN+rVV10 by independent particles, moved to HSE06's gap, without excitons, local fields, phonons or spin–orbit coupling", "program": "dft", "known_error": "In our tests on three crystals of molecules or rare-gas atoms the refractive index was 6 to 9% too high, partly because their relaxed cells are denser than the measured ones."}, "notes": ["Local fields, which are strong in a molecule or a molecular ion, would lower the index most along its bonds, and can halve the birefringence.", "The onsets rest on HSE06's gap, which is too narrow in such crystals, and leave out excitons, which lower a real edge and so take back much of that error, or reverse it. In our two tests, that gap lay 0.3 and 0.4 eV above the measured edge of absorption.", "Coordinates of k are in the reciprocal axes of the conventional cell."], "caution": "The crystal's structure or ground state is in some doubt; see the notes after the results.", "values": {"refractive_index_at_long_wavelengths": 2.07, "electronic_permittivity": 4.63, "refractive_index_at_589_nm": 2.74, "refractive_index_at_589_nm_by_polarisation": {"at 37° from c": 1.55, "at 36° from a": 1.91, "at 48° from b": 4.77}, "birefringence_at_long_wavelengths": 1.372, "birefringence_at_589_nm": 3.221, "abbe_number": null, "onset_of_direct_absorption_at_1_per_μm_eV": 2.25, "onset_above_band_gap_eV": 0.09, "onset_of_direct_absorption_at_10_per_μm_eV": 2.26, "direct_absorption_at_589_nm_per_μm": 0, "efficiency_of_an_ideal_solar_cell_0.5_μm_thick_by_direct_absorption_percent": 15.1}, "structure": {"cell": {"a": 6.857, "b": 6.826, "c": 7.645, "alpha": 82.14, "beta": 68.59, "gamma": 83.34}, "sites": [["C", "2i", 0.0111, 0.4618, 0.2257], ["C", "2i", 0.0275, 0.7717, 0.3442], ["C", "2i", 0.1071, 0.2822, 0.1395], ["C", "2i", 0.1241, 0.6004, 0.2626], ["C", "2i", 0.1876, 0.1931, 0.61], ["C", "2i", 0.205, 0.4904, 0.7257], ["C", "2i", 0.3088, 0.3219, 0.6431], ["C", "2i", 0.3085, 0.2102, 0.1077], ["C", "2i", 0.3995, 0.0374, 0.0145], ["H", "2i", 0.0083, 0.2006, 0.0962], ["H", "2i", 0.116, 0.8779, 0.371], ["H", "2i", 0.2927, 0.5737, 0.2239], ["H", "2i", 0.3022, 0.9614, 0.964], ["H", "2i", 0.4095, 0.2849, 0.1545], ["H", "2i", 0.476, 0.29, 0.6094], ["F", "2i", 0.2822, 0.025, 0.5334], ["F", "2i", 0.3207, 0.6153, 0.7629]], "relaxed_in": "r²SCAN+rVV10", "starting_structure": "a measured one from the Crystallography Open Database"}, "ground_state": {"method": "r²SCAN+rVV10", "program": "dft", "energy_above_hull_meV_per_atom": 247, "magnetic_order": "none"}, "notes_on_the_results": {"notes": ["Every transition is moved up by 0.55 eV, which makes the least direct gap 2.25 eV, as in HSE06. The band gap in HSE06 is 2.16 eV, and without phonons nothing is absorbed between the two.", "The transition across r²SCAN+rVV10's least direct gap, at the zone-boundary point k = (0.5, 0, 0.5), is allowed: its Kane energy 2|p|²/m is 3.15 eV, as a mean over polarisations.", "Some polarisation reaches 1 per μm at 2.25 eV, but from 3.11 to 3.48 eV none does, and only at 4.33 eV do they all. The first polarisation lies at 47° from b and the last at 46° from c, 69° apart. In between, the strongest absorption falls back to 0.00 per μm, at 3.21 eV.", "Up to 9 eV, the mean ε₂, smoothed by 0.1 eV, has 5 peaks, of which the lowest in energy and the most prominent are 13 at 2.5 eV, 1.3 at 4.4 eV, 2.9 at 6.0 eV and 1.4 at 7.0 eV.", "The mean index rises by 0.0048 from 656 to 486 nm, for an Abbe number of 368.8, which doesn't count, since the crystal absorbs at or near those wavelengths.", "The mean indices, the absorption, its onsets and the efficiency are from n and k averaged over the three principal polarisations, whose permittivities are the eigenvalues of the complex tensor. The electronic permittivity is the mean of those eigenvalues in the static limit, and so needn't be the mean index squared.", "Sunlight (AM1.5G) offers 11.3 mA/cm² above the band gap of 2.16 eV, of which a film 500 nm thick on a mirror, with no reflection at its front, absorbs 8.8 by direct transitions. With only the radiative loss of a perfect absorber with that gap, a film's efficiency would be 15.1%.", "At photon energies where a polarisation has a negative ε₁ and an ε₂ under 0.05, it reflects light and hardly absorbs it, so its k counts as zero in the absorption, the onsets and the efficiency. That holds for a uniform film, and for these smeared lines, which have no far tails. Lines with tails could absorb much of that light, and so could a film of very fine grains, unless all three ε₁ are negative. Counting that k would raise the efficiency from 15.1 to 16.7%.", "The remaining notes are on the crystal's structure and ground state.", "Its volume ends 7% smaller and its cell's b ends 8% shorter than in the measured structure from which it began. The calculation leaves out thermal and zero-point expansion.", "In our tests on crystals of molecules, so narrow a gap in r²SCAN+rVV10 was typically 25 to 40% narrower than HSE06's, which may itself be too narrow."]}, "run_times": {"this_property": ["HSE06 single point with band energies (34 atoms, 36 k-points, bands at 8 k-points): 24 s on 16 vCPUs (AMD EPYC).", "r²SCAN+rVV10 single point with independent-particle optics (34 atoms, 48 k-points, 137 bands, k·p interpolation between the k-points): 21 s on 16 vCPUs (AMD EPYC).", "r²SCAN+rVV10 single point with independent-particle optics (34 atoms, 48 k-points, 1 k-point for the optics, 45 empty bands): 20 s on 16 vCPUs (Intel Xeon).", "Together these used 17 vCPU-minutes."]}}